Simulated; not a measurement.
{"formula": "AgBiO2", "space_group": "P2_1/m", "property": "one free layer's structure and bands, and the energy to peel it off the crystal", "method": {"name": "r²SCAN+rVV10, with HSE06 for the gap that is marked so", "program": "dft", "known_error": "In our tests its exfoliation energies lay within the wide scatter of measurements for three crystals and 35% under the one measurement for a fourth, the gaps of 11 monolayers were on average a fifth narrower than tunnelling spectra give on a substrate (which itself narrows them), and the ionisation energies of three dichalcogenides were within 0.15 eV of the usual values on a substrate, so that with the narrow gaps their affinities came out 0.4 to 0.6 eV too large, while wide-gap BN's ionisation energy was 1.5 eV too small. Those tests were all without HSE06."}, "notes": ["X lies along the layer's a, and Y along its b.", "Here k is in the reciprocal vectors of the layer's cell.", "The layer's other figures leave out spin–orbit coupling.", "The layer was relaxed with about 14 Å of vacuum between its images, keeping its symmetry, and wasn't tested for distortions or unstable vibrations. Its cell is converged to about 0.3% by its stress, with any steps made between relaxations in fixed cells.", "The space group and the ground state are the bulk crystal's, as are the sizes of the errors in the later notes, though their warnings about the method hold for the layer too.", "The remaining notes are on the crystal's structure and ground state.", "r²SCAN+rVV10 puts Cu's and Ag's filled d levels too high, so such a compound's gap is typically 0.8 to 1.5 eV too narrow, and can close."], "caution": "Some of these results are doubtful; see the notes after them.", "values": {"exfoliation_energy_meV_per_Å2": 35.2, "exfoliation_energy_meV_per_atom": 101, "layer_band_gap_eV": 2.38, "layer_gap_is_direct": false, "layer_least_direct_gap_eV": 2.89, "layer_valence_top_at": "a point near k = (0.35, 0.5)", "layer_conduction_bottom_at": "Y", "layer_band_gap_hse06_eV": 3.18, "layer_band_gap_with_spin_orbit_eV": 2.19, "layer_ionisation_energy_eV": 5.02, "layer_electron_affinity_eV": 2.64, "layer_magnetic_order": "none", "layer_thickness_between_outermost_nuclei_Å": 3.58, "layer_strain_when_freed_percent": {"least": -1.8, "greatest": 1.5}, "layer_spacing_in_the_crystal_Å": 6.02, "shortest_contact_between_layers_Å": 2.75}, "structure": {"free_layer": {"layer_group_in_its_standard_setting": "p2_1/m11", "cell": {"a": 3.455, "b": 6.659, "gamma": 90.0}, "columns": ["element", "x", "y", "height_Å"], "atoms": [["Ag", 0.25, 0.0596, -1.09], ["Ag", 0.75, 0.9404, 1.09], ["Bi", 0.75, 0.5665, -1.555], ["Bi", 0.25, 0.4335, 1.555], ["O", 0.25, 0.769, -1.791], ["O", 0.25, 0.359, -0.506], ["O", 0.75, 0.641, 0.506], ["O", 0.75, 0.231, 1.791]], "relaxed_in": "r²SCAN+rVV10"}, "bulk_crystal": {"cell": {"a": 6.559, "b": 3.518, "c": 6.711, "beta": 116.16}, "sites": [["Ag", "2e", 0.0282, 0.25, 0.1793], ["Bi", "2e", 0.4337, 0.25, 0.7368], ["O", "2e", 0.3775, 0.25, 0.3051], ["O", "2e", 0.6827, 0.25, 0.0783]], "relaxed_in": "r²SCAN+rVV10", "starting_structure": "a calculated one from the Materials Project"}}, "ground_state": {"method": "r²SCAN+rVV10", "program": "dft", "energy_above_hull_meV_per_atom": 26, "magnetic_order": "none"}, "notes_on_the_results": {"notes": ["Where the edges lie is less sure than the gap, since other valleys may come close.", "In HSE06, by the DFT code, at the same positions and without spin–orbit coupling, the layer's gap is 3.18 eV, indirect by 0.51 eV. The crystal's gap in HSE06 is 2.22 eV.", "In the DFT code's r²SCAN+rVV10, the layer's gap is 2.19 eV with spin–orbit coupling and 2.38 eV without.", "The shortest contact between the crystal's layers is Bi–O, which may be partly a chemical bond, unlike those in the van der Waals crystals of our tests.", "The remaining notes are on the crystal's structure and ground state.", "Learned potentials relaxed some other structures of this formula and put them higher, and DFT didn't calculate them, so one may still be lower."]}, "run_times": {"this_property": ["r²SCAN+rVV10 single point, 12 runs (8 atoms): from 9 s (28 k-points, cell with vacuum) to 18 s (140 k-points) on 4 vCPUs (AMD EPYC), summing to 2.5 min.", "r²SCAN+rVV10 relaxation in a fixed cell, 4 runs (8 atoms, 28 k-points, cell with vacuum): from 8 s to 11 s (both of those: 6 steps) on 16 vCPUs (AMD EPYC), summing to 36 s.", "r²SCAN+rVV10 single point with band energies, 4 runs (8 atoms, cell with vacuum): from 8 s (28 k-points, bands at 39 k-points) to 12 s (28 k-points, bands at 63 k-points) on 16 vCPUs (AMD EPYC), summing to 40 s.", "r²SCAN+rVV10 single point with band energies (8 atoms, 24 k-points, bands at 37 k-points, cell with vacuum): 25 s on 4 vCPUs (AMD EPYC).", "HSE06 single point with band energies, 2 runs (8 atoms): 21 s (128 k-points, bands at 3 k-points) and 22 s (24 k-points, bands at 4 k-points, cell with vacuum) on 16 vCPUs (AMD EPYC).", "r²SCAN+rVV10+SOC single point with band energies, 2 runs (8 atoms, 16 k-points, cell with vacuum): 9 s (with a search for the band edges over many further k-points) and 11 s (bands at 15 k-points) on 16 vCPUs (AMD EPYC).", "Together these used 49 vCPU-minutes."]}}